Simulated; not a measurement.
{"formula": "Co2Sn", "space_group": "Pnma", "property": "band gap", "method": {"name": "HSE06, without phonons or spin–orbit coupling", "program": "dft", "known_error": "In our tests HSE06 closed several narrow gaps, of up to 0.3 eV, and an optical one of 0.75 eV. A zero can also be false where the real crystal has a lower symmetry."}, "notes": ["The remaining notes are on the crystal's structure and ground state.", "r²SCAN puts the magnetic metals Cr, Fe and Co too low in energy beside many of their compounds, so one that has been made can seem unstable, most of all where that element is among its competing phases. r²SCAN puts grey tin, the reference for Sn, about 0.1 eV per atom too far below white tin, the metal (against the real difference in Mehl et al., arXiv:2010.07168). So a metal's formation energy can be about 0.1 eV too high for each Sn atom, as our fit to measured intermetallics also finds, with a wide scatter. That changes its energy above the hull only where elemental Sn is a competing phase.", "r²SCAN can give a metal moments that are too large, or that the real one lacks, and can choose the wrong order."], "caution": "The crystal's structure or ground state is in some doubt; see the notes after the results.", "structure": {"cell": {"a": 5.177, "b": 4.166, "c": 7.699}, "sites": [["Co", "4c", 0.0502, 0.25, 0.2437], ["Co", "4c", 0.1717, 0.25, 0.5571], ["Sn", "4c", 0.1851, 0.25, 0.8949]], "relaxed_in": "r²SCAN", "starting_structure": "a calculated one from the Alexandria database"}, "values": {"band_gap_eV": 0.0}, "ground_state": {"method": "r²SCAN", "program": "dft", "energy_above_hull_meV_per_atom": 236, "band_gap_eV": 0.0, "band_gap_with_spin_orbit_eV": 0.0, "magnetic_order": "antiferromagnetic"}, "notes_on_the_results": {"notes": ["HSE06's result is from a start with a U on the d or f orbitals (but none in the result), which ends 10 meV per atom below the usual start, with no atom moved.", "The remaining notes are on the crystal's structure and ground state.", "In its magnetic order, a distortion strains the crystal by up to 0.8% and shifts atoms by up to 0.03 Å, which is averaged out in the structure that is given."]}, "run_times": {"this_property": ["HSE06 single point with band energies, 2 runs (24 atoms, 48 k-points, bands at 14 k-points, spin-polarised): 3.9 to 4.2 min each on 32 vCPUs (Intel Xeon).", "HSE06 single point (24 atoms, 48 k-points, spin-polarised): 4.2 min on 16 vCPUs (Intel Xeon).", "Together these used 5.4 vCPU-hours."]}}